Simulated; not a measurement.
{"material": "Rh₂Sn on H-terminated diamond(001)", "family": "contacts to diamond", "design": {"semiconductor": "diamond", "face": "(001)", "contact": "Rh2Sn", "termination": "H"}, "name": "Rh₂Sn on H-terminated diamond(001)", "semiconductor": "diamond", "semiconductor_face": "(001)", "contact": "Rh2Sn", "contact_structure": "relaxed from COD 1522864", "contact_space_group": "Pnma", "spin": "none, so any magnetic order is left out", "terminating_element": "H", "segregated_element": null, "method": "Periodic cells of alternating semiconductor and contact, each with two interfaces and its own orientation of the contact, which takes the strain. The learned potential PET-MAD chose each cell's endings and arrangement. The DFT code then relaxed all but the semiconductor's middle in r²SCAN (PAW, 480 eV). A barrier joins r²SCAN's Fermi level to the bulk's HSE06 band edges through the electrostatic potential in that middle, with spin–orbit coupling in the valence edge. It and the interface energy are means of the cell's two interfaces. The interface energy is against the bulk semiconductor and the strained contact, whose strain energy is the learned potential's, at the chemical potentials given, which are in the middle of any range that is left free, and against the pure element for any added atoms. That with no reservoir has each cell at the potentials that favour it least, of those that the two crystals allow. A relaxation has settled once its forces are under 0.12 eV/Å and the next step promises under 0.03 eV, or once they are under 0.35 eV/Å and two steps have gained under 0.03 eV.", "check_against_measurements": {"summary": "This method failed its comparison with measurements on such contacts. Against published hole barriers of 38 contacts on bare or terminated diamond, it was 0.62 eV off (root mean square), and 0.31 eV too high on average. The difference between two contacts or terminations was 0.66 eV off, which ties with the 0.67 eV of predicting none. Compounds and interface energies are unchecked. That comparison came before terminated faces were made to keep their order, and a rerun of most of those cases was no better. The calculated gap is 5.30 eV, against a measured 5.47 (as quoted by Baumann and Nemanich, Journal of Applied Physics 83, 2072, 1998). So these values are this method's, and aren't known to be a real contact's.", "properties": {}}, "electron_barrier_eV": 4.92, "hole_barrier_eV": 0.37, "hse06_band_gap_eV": 5.3, "values_are": "means over the cells", "cells_without_a_result": 0, "barrier_standard_error_eV": 0.14, "barrier_standard_error_is": "from the 0.14 eV by which such a contact's cells usually scatter", "chemical_potentials_against_the_elements_eV": {"C": 0.0, "Rh": -0.31, "Sn": -0.62}, "cells": [{"contact_face": "(011)", "contact_strains_percent": [6.8, -5.8], "area_angstrom2": 50.7, "formula": "C168H16Rh26Sn16", "electron_barrier_eV": 4.92, "hole_barrier_eV": 0.37, "k_mesh": [6, 4, 1], "largest_force_eV_per_angstrom": 0.261, "relaxation_settled": true, "thickest_mixed_layer_angstrom": 0.0, "contact_atoms": 42, "contact_atoms_over_3.6_angstrom_from_the_semiconductors": 42, "structure_from_the_learned_potential": {"lattice_angstrom": [[2.518, 5.035, 0.0], [-7.553, 5.035, 0.0], [-3.531, 0.169, 38.117]], "species": ["Rh", "Rh", "Rh", "Rh", "Rh", "Rh", "Sn", "Sn", "Rh", "Sn", "Sn", "H", "H", "H", "H", "H", "H", "H", "H", "C", "C", "C", "C", "C", "C", "C", "C", "C", "C", "C", "C", "C", "C", "C", "C", "C", "C", "C", "C", "C", "C", "C", "C", "C", "C", "C", "C", "C", "C", "C", "C", "C", "C", "C", "C", "C", "C", "C", "C", "C", "C", "C", "C", "C", "C", "C", "C", "C", "C", "C", "C", "C", "C", "C", "C", "C", "C", "C", "C", "C", "C", "C", "C", "C", "C", "C", "C", "C", "C", "C", "C", "C", "C", "C", "C", "C", "C", "C", "C", "C", "C", "C", "C", "C", "C", "C", "C", "C", "C", "C", "C", "C", "C", "C", "C", "C", "C", "C", "C", "C", "C", "C", "C", "C", "C", "C", "C", "C", "C", "C", "C", "C", "C", "C", "C", "C", "C", "C", "C", "C", "C", "C", "C", "C", "C", "C", "C", "C", "C", "C", "C", "C", "C", "C", "C", "C", "C", "C", "C", "C", "C", "C", "C", "C", "C", "C", "C", "C", "C", "C", "C", "C", "C", "C", "C", "C", "C", "C", "C", "C", "C", "C", "C", "C", "C", "C", "C", "H", "H", "H", "H", "H", "H", "H", "H", "Sn", "Sn", "Rh", "Sn", "Sn", "Rh", "Rh", "Rh", "Rh", "Rh", "Rh", "Rh", "Rh", "Sn", "Sn", "Sn", "Sn", "Rh", "Rh", "Rh", "Rh", "Rh", "Rh", "Rh", "Rh", "Sn", "Sn", "Sn", "Sn", "Rh", "Rh"], "cartesian_positions_angstrom": [[-3.66, 6.202, -15.397], [-5.214, 3.868, -15.396], [-0.231, 3.71, -15.196], [-1.231, 1.035, -15.056], [-6.068, 6.64, -13.998], [-2.848, 3.265, -13.976], [-1.336, 5.82, -14.016], [2.506, 4.07, -13.891], [-3.144, 7.509, -13.053], [-4.417, 4.995, -12.877], [-0.673, 2.453, -12.852], [-3.795, 8.798, -9.848], [-3.8, 6.31, -9.852], [-1.267, 3.773, -9.842], [-1.248, 6.305, -9.844], [-6.26, 6.298, -9.865], [1.285, 3.771, -9.85], [-3.751, 3.784, -9.848], [-1.283, 1.28, -9.846], [-4.217, 8.823, -8.841], [-4.213, 6.286, -8.841], [1.69, 3.79, -8.839], [-0.825, 6.286, -8.839], [-5.858, 6.286, -8.847], [-3.338, 3.798, -8.837], [-1.698, 1.248, -8.838], [-1.695, 3.792, -8.838], [-3.688, 2.525, -8.028], [-6.207, 7.556, -8.029], [-3.778, 5.039, -8.022], [-3.874, 7.553, -8.025], [-1.353, 2.518, -8.027], [1.258, 5.038, -8.023], [-6.297, 5.038, -8.03], [-1.26, 5.042, -8.028], [-2.523, 7.552, -7.203], [-0.002, 2.52, -7.195], [-2.514, 5.114, -7.113], [-5.039, 4.955, -7.112], [-0.001, 4.955, -7.117], [-0.001, 0.079, -7.112], [-2.521, 2.52, -7.047], [-5.043, 7.555, -7.046], [-2.52, 6.322, -6.242], [-5.042, 3.747, -6.241], [-0.002, 3.752, -6.237], [-0.001, 1.287, -6.24], [-2.518, 3.793, -6.213], [0.001, 6.277, -6.221], [-5.043, 8.83, -6.214], [-5.038, 6.279, -6.218], [-1.256, 6.288, -5.34], [-1.257, 1.256, -5.338], [-3.782, 8.811, -5.34], [-1.26, 3.776, -5.336], [-3.782, 6.295, -5.338], [-6.296, 6.296, -5.337], [-3.782, 3.772, -5.341], [1.252, 3.773, -5.334], [-1.255, 7.548, -4.452], [-6.297, 5.036, -4.451], [1.261, 5.032, -4.449], [-3.776, 5.033, -4.452], [-1.261, 2.514, -4.448], [-1.258, 5.034, -4.445], [-3.778, 7.552, -4.447], [-6.295, 7.552, -4.447], [-5.036, 7.553, -3.561], [-7.553, 5.036, -3.561], [-2.518, 5.036, -3.561], [-2.518, 7.553, -3.561], [-5.036, 5.036, -3.561], [0.0, 2.518, -3.561], [0.0, 5.036, -3.561], [-2.518, 2.518, -3.561], [-5.036, 8.812, -2.67], [0.0, 1.259, -2.67], [-2.518, 6.294, -2.67], [-5.036, 3.777, -2.67], [-5.036, 6.294, -2.67], [0.0, 3.777, -2.67], [0.0, 6.294, -2.67], [-2.518, 3.777, -2.67], [-3.777, 6.294, -1.78], [-3.777, 8.812, -1.78], [-1.259, 3.777, -1.78], [-1.259, 6.294, -1.78], [-3.777, 3.777, -1.78], [-6.294, 6.294, -1.78], [1.259, 3.777, -1.78], [-1.259, 1.259, -1.78], [-3.777, 7.553, -0.89], [-6.294, 5.036, -0.89], [-1.259, 5.036, -0.89], [-3.777, 2.518, -0.89], [-3.777, 5.036, -0.89], [-6.294, 7.553, -0.89], [1.259, 5.036, -0.89], [-1.259, 2.518, -0.89], [-2.518, 5.036, 0.0], [-2.518, 7.553, 0.0], [0.0, 2.518, 0.0], [0.0, 5.036, 0.0], [-2.518, 2.518, 0.0], [-5.036, 5.036, 0.0], [-5.036, 7.553, 0.0], [-7.553, 5.036, 0.0], [-2.518, 6.294, 0.89], [-5.036, 3.777, 0.89], [0.0, 3.777, 0.89], [0.0, 6.294, 0.89], [-2.518, 3.777, 0.89], [-5.036, 6.294, 0.89], [-5.036, 8.812, 0.89], [0.0, 1.259, 0.89], [-1.259, 3.777, 1.78], [-1.259, 6.294, 1.78], [-6.294, 6.294, 1.78], [1.259, 3.777, 1.78], [-1.259, 1.259, 1.78], [-3.777, 3.777, 1.78], [-3.777, 6.294, 1.78], [-3.777, 8.812, 1.78], [-1.259, 5.036, 2.67], [-1.259, 7.553, 2.67], [-6.294, 7.553, 2.67], [1.259, 5.036, 2.67], [-1.259, 2.518, 2.67], [-3.777, 5.036, 2.67], [-3.777, 7.553, 2.67], [-6.294, 5.036, 2.67], [0.0, 2.518, 3.561], [0.0, 5.036, 3.561], [-5.036, 5.036, 3.561], [-5.036, 7.553, 3.561], [-7.553, 5.036, 3.561], [-2.518, 2.518, 3.561], [-2.518, 5.036, 3.561], [-2.518, 7.553, 3.561], [-2.518, 3.79, 4.449], [-0.001, 3.79, 4.448], [-5.035, 6.283, 4.45], [0.001, 6.28, 4.452], [-5.035, 8.824, 4.452], [-0.003, 1.245, 4.45], [-2.517, 6.283, 4.447], [-5.034, 3.787, 4.447], [-1.258, 3.785, 5.336], [-1.26, 6.282, 5.338], [-6.298, 6.278, 5.338], [-3.775, 6.285, 5.337], [-1.258, 1.244, 5.34], [-3.774, 8.823, 5.336], [1.257, 3.794, 5.337], [-3.778, 3.795, 5.338], [-1.258, 2.517, 6.178], [-1.262, 7.556, 6.174], [-3.774, 7.552, 6.178], [1.259, 2.519, 6.176], [-1.256, 5.033, 6.274], [-6.296, 5.03, 6.278], [1.261, 5.038, 6.281], [-3.78, 5.042, 6.278], [-0.001, 2.516, 7.027], [-2.518, 7.556, 7.03], [-2.519, 2.518, 7.025], [-5.034, 7.552, 7.027], [-2.518, 5.033, 7.199], [0.001, 5.037, 7.204], [2.519, 5.036, 7.206], [-5.038, 5.033, 7.204], [-0.003, 1.354, 8.017], [-0.002, 6.391, 8.021], [-5.04, 3.684, 8.02], [-0.006, 3.685, 8.015], [-5.033, 8.717, 8.015], [-2.522, 6.387, 8.014], [-2.516, 3.68, 8.018], [-5.032, 6.388, 8.017], [-1.26, 1.708, 8.833], [-3.778, 3.326, 8.825], [-1.265, 6.744, 8.828], [1.257, 3.327, 8.818], [-3.776, 6.742, 8.833], [-1.259, 3.326, 8.839], [-3.779, 8.362, 8.836], [-6.294, 6.746, 8.822], [-3.775, 3.761, 9.826], [-1.271, 6.304, 9.828], [-1.269, 1.276, 9.839], [1.256, 3.764, 9.818], [-3.772, 6.307, 9.836], [-1.259, 3.756, 9.843], [-3.781, 8.797, 9.837], [-6.293, 6.31, 9.824], [-3.189, 4.971, 12.857], [0.525, 2.402, 12.903], [1.787, 4.933, 13.066], [-3.865, 8.372, 13.901], [-0.017, 6.626, 14.026], [-1.025, 4.15, 13.986], [-5.352, 5.803, 14.003], [-2.64, 6.376, 15.069], [-3.639, 3.7, 15.196], [1.34, 3.545, 15.409], [-0.209, 1.202, 15.41], [-3.596, 9.052, 16.429], [-0.324, 6.07, 16.619], [-1.285, 3.506, 16.549], [-4.935, 6.451, 16.543], [1.805, 4.85, 17.714], [-1.838, 7.805, 17.854], [-2.888, 5.247, 17.679], [0.549, 2.251, 17.909], [-4.384, 7.754, 18.943], [-1.979, 2.449, 19.064], [-5.425, 5.127, 19.06], [-0.501, 4.857, 19.185], [2.118, 5.328, 20.222], [-1.999, 7.366, 20.447], [-3.047, 4.808, 20.27], [0.867, 2.727, 20.419], [0.046, 6.164, 21.582], [-3.604, 9.104, 21.577], [-4.56, 6.536, 21.511], [-1.288, 3.56, 21.697]]}, "structure_relaxed_in_r2scan": {"lattice_angstrom": [[2.518, 5.035, 0.0], [-7.553, 5.035, 0.0], [-3.546, 0.302, 37.899]], "species": ["Rh", "Rh", "Rh", "Rh", "Rh", "Rh", "Sn", "Sn", "Rh", "Sn", "Sn", "H", "H", "H", "H", "H", "H", "H", "H", "C", "C", "C", "C", "C", "C", "C", "C", "C", "C", "C", "C", "C", "C", "C", "C", "C", "C", "C", "C", "C", "C", "C", "C", "C", "C", "C", "C", "C", "C", "C", "C", "C", "C", "C", "C", "C", "C", "C", "C", "C", "C", "C", "C", "C", "C", "C", "C", "C", "C", "C", "C", "C", "C", "C", "C", "C", "C", "C", "C", "C", "C", "C", "C", "C", "C", "C", "C", "C", "C", "C", "C", "C", "C", "C", "C", "C", "C", "C", "C", "C", "C", "C", "C", "C", "C", "C", "C", "C", "C", "C", "C", "C", "C", "C", "C", "C", "C", "C", "C", "C", "C", "C", "C", "C", "C", "C", "C", "C", "C", "C", "C", "C", "C", "C", "C", "C", "C", "C", "C", "C", "C", "C", "C", "C", "C", "C", "C", "C", "C", "C", "C", "C", "C", "C", "C", "C", "C", "C", "C", "C", "C", "C", "C", "C", "C", "C", "C", "C", "C", "C", "C", "C", "C", "C", "C", "C", "C", "C", "C", "C", "C", "C", "C", "C", "C", "C", "C", "H", "H", "H", "H", "H", "H", "H", "H", "Sn", "Sn", "Rh", "Sn", "Sn", "Rh", "Rh", "Rh", "Rh", "Rh", "Rh", "Rh", "Rh", "Sn", "Sn", "Sn", "Sn", "Rh", "Rh", "Rh", "Rh", "Rh", "Rh", "Rh", "Rh", "Sn", "Sn", "Sn", "Sn", "Rh", "Rh"], "cartesian_positions_angstrom": [[-3.623, 6.196, -15.252], [-5.232, 3.856, -15.276], [-0.268, 3.761, -15.054], [-1.188, 1.072, -14.952], [-6.064, 6.721, -13.912], [-2.838, 3.267, -13.782], [-1.328, 5.848, -13.859], [2.498, 4.125, -13.76], [-3.166, 7.537, -12.933], [-4.444, 5.031, -12.822], [-0.666, 2.437, -12.722], [-3.806, 8.796, -9.859], [-3.804, 6.313, -9.852], [-1.285, 3.768, -9.85], [-1.233, 6.315, -9.846], [-6.265, 6.312, -9.868], [1.288, 3.765, -9.859], [-3.745, 3.765, -9.848], [-1.28, 1.276, -9.852], [-4.213, 8.822, -8.844], [-4.215, 6.287, -8.837], [1.692, 3.79, -8.844], [-0.821, 6.288, -8.835], [-5.863, 6.288, -8.852], [-3.338, 3.791, -8.835], [-1.693, 1.249, -8.84], [-1.693, 3.79, -8.837], [-3.687, 2.522, -8.026], [-6.204, 7.556, -8.033], [-3.776, 5.04, -8.026], [-3.867, 7.555, -8.029], [-1.35, 2.518, -8.028], [1.26, 5.038, -8.028], [-6.295, 5.039, -8.035], [-1.26, 5.04, -8.029], [-2.52, 7.555, -7.203], [0.0, 2.517, -7.202], [-2.516, 5.113, -7.117], [-5.039, 4.962, -7.12], [0.0, 4.962, -7.12], [0.002, 0.073, -7.119], [-2.518, 2.519, -7.048], [-5.038, 7.553, -7.051], [-2.517, 6.322, -6.242], [-5.038, 3.754, -6.245], [-0.001, 3.752, -6.245], [-0.001, 1.283, -6.244], [-2.518, 3.795, -6.215], [0.001, 6.278, -6.219], [-5.036, 8.828, -6.218], [-5.035, 6.277, -6.219], [-1.255, 6.294, -5.338], [-1.258, 1.261, -5.339], [-3.778, 8.814, -5.342], [-1.259, 3.775, -5.34], [-3.78, 6.293, -5.339], [-6.294, 6.295, -5.34], [-3.78, 3.774, -5.341], [1.257, 3.777, -5.342], [-1.255, 7.552, -4.45], [-6.296, 5.036, -4.45], [1.259, 5.035, -4.451], [-3.777, 5.033, -4.451], [-1.26, 2.519, -4.449], [-1.258, 5.034, -4.45], [-3.779, 7.554, -4.451], [-6.293, 7.554, -4.451], [-5.036, 7.553, -3.561], [-7.553, 5.036, -3.561], [-2.518, 5.036, -3.561], [-2.518, 7.553, -3.561], [-5.036, 5.036, -3.561], [0.0, 2.518, -3.561], [0.0, 5.036, -3.561], [-2.518, 2.518, -3.561], [-5.036, 8.812, -2.67], [0.0, 1.259, -2.67], [-2.518, 6.294, -2.67], [-5.036, 3.777, -2.67], [-5.036, 6.294, -2.67], [0.0, 3.777, -2.67], [0.0, 6.294, -2.67], [-2.518, 3.777, -2.67], [-3.777, 6.294, -1.78], [-3.777, 8.812, -1.78], [-1.259, 3.777, -1.78], [-1.259, 6.294, -1.78], [-3.777, 3.777, -1.78], [-6.294, 6.294, -1.78], [1.259, 3.777, -1.78], [-1.259, 1.259, -1.78], [-3.777, 7.553, -0.89], [-6.294, 5.036, -0.89], [-1.259, 5.036, -0.89], [-3.777, 2.518, -0.89], [-3.777, 5.036, -0.89], [-6.294, 7.553, -0.89], [1.259, 5.036, -0.89], [-1.259, 2.518, -0.89], [-2.518, 5.036, 0.0], [-2.518, 7.553, 0.0], [0.0, 2.518, 0.0], [0.0, 5.036, 0.0], [-2.518, 2.518, 0.0], [-5.036, 5.036, 0.0], [-5.036, 7.553, 0.0], [-7.553, 5.036, 0.0], [-2.518, 6.294, 0.89], [-5.036, 3.777, 0.89], [0.0, 3.777, 0.89], [0.0, 6.294, 0.89], [-2.518, 3.777, 0.89], [-5.036, 6.294, 0.89], [-5.036, 8.812, 0.89], [0.0, 1.259, 0.89], [-1.259, 3.777, 1.78], [-1.259, 6.294, 1.78], [-6.294, 6.294, 1.78], [1.259, 3.777, 1.78], [-1.259, 1.259, 1.78], [-3.777, 3.777, 1.78], [-3.777, 6.294, 1.78], [-3.777, 8.812, 1.78], [-1.259, 5.036, 2.67], [-1.259, 7.553, 2.67], [-6.294, 7.553, 2.67], [1.259, 5.036, 2.67], [-1.259, 2.518, 2.67], [-3.777, 5.036, 2.67], [-3.777, 7.553, 2.67], [-6.294, 5.036, 2.67], [0.0, 2.518, 3.561], [0.0, 5.036, 3.561], [-5.036, 5.036, 3.561], [-5.036, 7.553, 3.561], [-7.553, 5.036, 3.561], [-2.518, 2.518, 3.561], [-2.518, 5.036, 3.561], [-2.518, 7.553, 3.561], [-2.518, 3.79, 4.451], [-0.003, 3.79, 4.45], [-5.035, 6.281, 4.451], [0.0, 6.28, 4.452], [-5.037, 8.826, 4.452], [-0.004, 1.245, 4.451], [-2.519, 6.281, 4.45], [-5.035, 3.79, 4.45], [-1.259, 3.786, 5.342], [-1.26, 6.281, 5.342], [-6.297, 6.28, 5.34], [-3.776, 6.282, 5.342], [-1.26, 1.245, 5.344], [-3.777, 8.825, 5.34], [1.256, 3.791, 5.34], [-3.777, 3.79, 5.342], [-1.257, 2.516, 6.182], [-1.261, 7.553, 6.182], [-3.774, 7.553, 6.179], [1.259, 2.518, 6.179], [-1.259, 5.033, 6.282], [-6.296, 5.034, 6.282], [1.256, 5.035, 6.285], [-3.778, 5.036, 6.283], [-0.0, 2.52, 7.033], [-2.519, 7.554, 7.034], [-2.517, 2.517, 7.033], [-5.033, 7.553, 7.031], [-2.519, 5.034, 7.209], [-0.002, 5.036, 7.212], [2.516, 5.036, 7.21], [-5.036, 5.036, 7.209], [0.001, 1.352, 8.02], [0.002, 6.387, 8.025], [-5.034, 3.686, 8.021], [-0.0, 3.687, 8.023], [-5.033, 8.719, 8.02], [-2.517, 6.385, 8.019], [-2.516, 3.683, 8.022], [-5.032, 6.387, 8.02], [-1.256, 1.707, 8.832], [-3.776, 3.33, 8.831], [-1.26, 6.743, 8.832], [1.262, 3.33, 8.828], [-3.774, 6.743, 8.829], [-1.258, 3.328, 8.833], [-3.775, 8.366, 8.832], [-6.292, 6.744, 8.828], [-3.774, 3.762, 9.836], [-1.257, 6.313, 9.838], [-1.258, 1.274, 9.838], [1.264, 3.762, 9.835], [-3.779, 6.31, 9.833], [-1.258, 3.761, 9.838], [-3.779, 8.799, 9.837], [-6.289, 6.312, 9.834], [-3.201, 4.948, 12.786], [0.54, 2.336, 12.893], [1.796, 4.865, 13.0], [-3.856, 8.289, 13.82], [-0.017, 6.584, 13.922], [-1.025, 4.144, 13.856], [-5.364, 5.698, 13.97], [-2.686, 6.31, 15.024], [-3.596, 3.618, 15.116], [1.363, 3.472, 15.338], [-0.247, 1.131, 15.326], [-3.594, 9.041, 16.326], [-0.328, 6.051, 16.531], [-1.25, 3.473, 16.42], [-4.941, 6.411, 16.498], [1.785, 4.784, 17.634], [-1.871, 7.736, 17.755], [-2.895, 5.131, 17.582], [0.51, 2.172, 17.859], [-4.419, 7.742, 18.823], [-2.014, 2.565, 18.941], [-5.397, 5.064, 19.017], [-0.476, 4.928, 19.145], [2.15, 5.457, 20.107], [-1.993, 7.536, 20.377], [-3.02, 4.927, 20.202], [0.869, 2.845, 20.332], [0.046, 6.254, 21.47], [-3.641, 9.191, 21.538], [-4.565, 6.612, 21.42], [-1.301, 3.624, 21.642]]}}], "run_times": ["structure search with the learned potential PET-MAD (226 atoms): 1,736 s on 16 vCPUs (AMD EPYC).", "r²SCAN relaxation (226 atoms): 448 s on 16 vCPUs (AMD EPYC).", "r²SCAN single point (226 atoms): 2,473 s on 16 vCPUs (Intel Xeon)."]}